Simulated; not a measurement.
{"formula": "RhAl", "space_group": "Pm-3m", "property": "dilute substitutional solute", "of": {"solute": "Sr"}, "method": {"name": "r²SCAN supercell, relaxed in a fixed cell and corrected for its strain", "program": "dft", "known_error": "In pure non-magnetic metals, plain r²SCAN missed 22 measured heats of solution by 0.13 eV on average and up to 0.5, 32 changes of volume by 0.6 Å³ and up to 3.8, with transition metals' the worst, and 18 bindings with a vacancy by 0.07 eV and up to 0.2, and all three heats at saturation were 0.3 to 0.7 eV too high; no compound was checked."}, "notes": ["One atom of Sr took the place of one of Al or Rh in a supercell of 64 atoms that repeats every 10.3 Å, and the atoms were relaxed in the fixed cell. Each of two unlike sites was calculated."], "caution": "Some of these results are doubtful; see the notes after them.", "structure": {"cell": {"a": 2.978}, "sites": [["Rh", "1a", 0, 0, 0], ["Al", "1b", 0.5, 0.5, 0.5]], "relaxed_in": "r²SCAN", "starting_structure": "a calculated one from the Materials Project"}, "values": {"replaces": "Al", "heat_of_solution_from_its_element_eV": 1.97, "chemical_potential_of_the_replaced_atom_for_that_heat_from_its_element_eV": -2.33, "heat_of_solution_at_saturation_eV": 2.45, "change_of_volume_Å3_per_solute_atom": 15.6, "strongest_binding_with_a_neighbouring_vacancy_that_is_not_rare_at_that_chemical_potential_eV": 0.1, "that_vacancy_is_of": "Al"}, "ground_state": {"method": "r²SCAN", "program": "dft", "energy_above_hull_meV_per_atom": 0, "magnetic_order": "none"}, "notes_on_the_results": {"notes": ["Its heat of solution on Al is 1.97 eV, counted from fcc Sr (space group Fm-3m, ferromagnetic in r²SCAN, unlike the real metal; the moments lower that metal by about 8 meV per Sr atom). That is for the growth of the host that favours the solute most, with a chemical potential, counted from the element at 0 K, of −2.33 eV for Al, in equilibrium with elemental Rh. The heat would be 4.70 eV on Rh, in the growth that favours each. So those differences needn't be site preferences. The Sr prefers the site of Al to that of Rh by 4.76 eV where the host is grown poorest in Al, and the site of Al to that of Rh by 0.70 eV where it is poorest in Rh. At saturation the heat on Al is 2.45 eV, with chemical potentials, counted from the elements at 0 K, of −0.13 eV for Sr and −1.98 eV for Al, in equilibrium with solid Sr₅Rh₂ from Alexandria and solid SrRh₂ from the Materials Project. That heat depends on how stable solid Sr₅Rh₂ really is, for which only a predicted structure was used. The higher the heat at saturation, the less dissolves.", "With the Sr on Al, relaxing moves the nearest atoms: 8 Rh by 0.14 Å outwards; 6 Al by 0.06 Å outwards. The Sr stays on the site, and as nearest neighbours has 8 Rh at 2.72 Å and 6 Al at 3.04 Å. By the cell's stress and the host's bulk modulus, each atom of Sr would swell the crystal by 15.6 Å³, or 118% of a mean atom's volume. For the fixed cell's strain, 0.13 eV has been taken off its energy there. For a large misfit, larger cells changed the heats by up to 0.2 eV in our three tests, and may change them by more. This state has no moments, and no run started with one on the solute.", "On Rh the Sr would change the volume by +18.6 Å³, and has 8 Al at 2.75 Å and 6 Rh at 3.00 Å.", "Its binding energy with a vacancy of Al at 2.98 Å is 0.10 eV, so they attract. There the Sr, which is on Al, moves 0.32 Å towards the empty site. With other neighbours it is 0.44 eV for Rh at 2.58 Å. Each is counted from the solute and the vacancy in cells of their own, with every cell corrected for its strain. A lone vacancy takes −0.20 eV on Al and 2.01 eV on Rh, in the growth for which the heat of solution is given. A kind that takes over 0.3 eV more than the cheapest is rare, and its binding doesn't count.", "No site between the atoms was calculated. Each cell was relaxed again after the Sr, or a lone vacancy's neighbour, had been pushed 0.3 Å off its place, so that no symmetry could hold it. That gained no more than 0.02 eV. A lower form may still have been missed. Zero-point motion and the entropy of vibrations are left out."]}, "run_times": {"this_property": ["Choice of a supercell: 5 s on 16 vCPUs (AMD EPYC).", "r²SCAN single point, 3 runs (2 atoms, 6,912 k-points): 6 to 7 s each on 4 vCPUs (AMD EPYC), summing to 19 s.", "r²SCAN single point, 12 runs: from 18 s (63 atoms, 3×3×3 k-mesh, spin-polarised) to 2.1 min (63 atoms, 6×6×6 k-mesh) on 16 vCPUs (AMD EPYC), summing to 9.1 min.", "r²SCAN relaxation in a fixed cell, 18 runs (3×3×3 k-mesh): from 9 s to 91 s (both of those: 63 atoms, 5 steps) on 16 vCPUs (AMD EPYC), summing to 12 min.", "Together these used 5.7 vCPU-hours.", "Its runs, timed or not, include those on the perfect crystal, but not any shared ones behind its elements' energies and its competing phases."]}}